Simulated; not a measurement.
{"formula": "Ta12P7", "space_group": "P-6", "property": "optical response and colour of a metal", "method": {"name": "r²SCAN", "program": "dft", "known_error": "In our tests on 21 metals, its reflectance near 633 nm missed the measured one by 4 percentage points in the median, but by 19 to 28 in copper, TiN and AuAl₂, and in an earlier test by 38 in VN."}, "notes": ["The spectrum is that of independent particles, without local fields or spin–orbit coupling. The free electrons' damping isn't calculated, but taken as 0.1 eV. The transitions between bands are smeared by 0.1 eV, and their lifetimes, which would smooth peaks and dips, are left out.", "A reflectance is a flat surface's at normal incidence, and the colour is that of its mirror reflection in daylight. They and ε are means over polarisations. The film is free-standing and has that mean ε, and the sunlight is AM1.5G. The sphere is far smaller than the wavelength, and a value for a range is a mean over photon energy.", "The lowest plasmon is taken as the first energy at which ε₁ rises through zero with an ε₂ under 2, or under 5 if that zero is sharp. The strongest peak of energy loss can lie far higher. Over 8 eV ε₁ often grazes zero, so the plasmon can be many eV wide, and another zero could have counted. Its energy hasn't been tested against measurement."], "values": {"unscreened_plasma_energy_of_free_electrons_eV": 1.65, "least_unscreened_plasma_energy_over_polarisations_eV": 1.43, "polarisation_of_plasmon_and_onset": "along c", "lowest_plasmon_eV": 22.04, "interband_onset_eV": null, "reflectance_percent": {"450 nm": 53, "550 nm": 55, "633 nm": 60, "650 nm": 60}, "permittivity_at_633_nm": {"ε1": -0.07, "ε2": 29}, "interband_ε2": {"0.5 eV": 80, "0.75 eV": 58, "1 eV": 49, "1.25 eV": 53, "1.5 eV": 41, "2 eV": 29, "3 eV": 20, "5 eV": 11}, "plasmonic_quality_−ε1/ε2_at_633_nm": 0.0, "colour_CIELAB": {"L*": 80, "a*": 2, "b*": 3, "C*": 4}, "sunlight_absorbed_by_an_opaque_piece_percent": 39, "daylight_through_a_10_nm_film_percent": 18, "width_of_hyperbolic_range_eV": 0.0, "absorption_of_a_small_sphere_in_water_um2_per_um3": {"400 to 700 nm": 11, "700 to 1350 nm": 3.2}, "mean_interband_ε2_from_800_to_2500_nm": 54}, "structure": {"cell": {"a": 9.978, "c": 3.411}, "sites": [["Ta", "3j", 0.0146, 0.2668, 0], ["Ta", "3j", 0.1313, 0.6296, 0], ["Ta", "3k", 0.2005, 0.1946, 0.5], ["Ta", "3k", 0.5209, 0.1384, 0.5], ["P", "1a", 0, 0, 0], ["P", "3j", 0.4383, 0.281, 0], ["P", "3k", 0.1701, 0.4665, 0.5]], "relaxed_in": "r²SCAN", "starting_structure": "a guess, made by putting other elements into another crystal's structure, and relaxing or resizing it with learned potentials"}, "ground_state": {"method": "r²SCAN", "program": "dft", "energy_above_hull_meV_per_atom": 47, "magnetic_order": "none"}, "notes_on_the_results": {"notes": ["The free electrons' plasma energy is 1.65 eV (1.4 across c and 2.0 along c). The plasmon is given for light polarised along c, where the crystal conducts best. That polarisation's ε₁ first rises through zero at 1.75 eV, but with an ε₂ of 32 that is too damped to count as a plasmon. The lowest zero that is sharp, or has little loss, is the plasmon at 22.04 eV.", "For light polarised along c, the ε₂ of the transitions between bands is already over 1 at 0.3 eV, the lowest energy that is looked at, so no onset is given. A clear window, in which it stays under 1 just above the plasmon, is looked for only where the plasmon lies under 5 eV.", "The absorption of a small sphere of it in water has no strong, clear peak between 0.5 and 5 eV, but rises to 44 μm² per μm³ by 5 eV. The sphere's plasmon needs ε₁ near −3.5 and a small ε₂.", "From 4.20 eV to 5.17 eV, ε₁ is negative for one polarisation and positive for another, and that is the widest of several such stretches. But to count as hyperbolic it has to be larger in size than ε₂ in both, and no such range is 0.05 eV wide. Within that stretch it comes nearest at 4.35 eV, where ε is −0.83 + 12i across c and 0.83 + 12i along c."]}, "run_times": {"this_property": ["r²SCAN single point with independent-particle optics (19 atoms, 325 k-points, 246 bands, k·p interpolation between the k-points): 1.8 min on 16 vCPUs (Intel Xeon)."]}}